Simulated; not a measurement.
{"formula": "BiFeO3", "space_group": "Pm", "property": "dielectric response", "method": {"name": "r²SCAN+U (U = 2.5 eV on Fe) finite displacements for the vibrations and the Born charges, by forces and Berry phases, and HSE06 perturbation theory for the electronic permittivity, at 0 K, in its magnetic order", "program": "our DFT code", "known_error": "In our tests of this method on magnetic insulators in which HSE06 gave a value, most of them with a U, the electronic permittivity was typically 5% from the measured one (12 crystals, whose mean errors reached 10%), and the static one typically 7% (15, many measured at room temperature, whose mean errors reached 21%)."}, "notes": ["Perturbation theory here doesn't take r²SCAN with spin, so the electronic permittivity is HSE06's, on the same structure.", "r²SCAN can greatly overstate the polar distortion of a salt of Pb or Bi, and the frequencies and the static permittivity may then be well off.", "The indices and the reflectance, at normal incidence, hold well below the gap and above the vibrations, and the polarisability is by Clausius and Mossotti's relation. A single permittivity is a mean over directions, and the single index and the reflectance follow from the mean electronic permittivity. The principal indices are listed lowest first, and the birefringence is their spread.", "Tensors have x along a and y in the plane of a and b, and a Born tensor is that of the atom at its site's listed position, with a row for each direction of the field. An element's sites are numbered in the structure's order.", "The listed frequencies are harmonic, at Γ and transverse, with each degenerate set given once. Stability away from Γ wasn't calculated.", "The values leave out spin–orbit coupling.", "The remaining notes are on the crystal's structure and ground state.", "In our tests on oxides, the gap in r²SCAN with a U missed measured ones by 0.5 eV on average, and was about as often too wide as too narrow.", "With spin–orbit coupling a gap in r²SCAN+U is usually too narrow, so it needn't be nearer the real one than the gap without.", "r²SCAN+U can choose the wrong magnetic order, or give one to a crystal that really has none."], "caution": "Some of these results are doubtful; see the notes after them.", "values": {"static_permittivity": null, "electronic_permittivity": 5.62, "ionic_permittivity": null, "refractive_index": 2.37, "principal_refractive_indices": [2.246, 2.426, 2.432], "birefringence": 0.186, "reflectance_below_the_gap": 0.165, "electronic_polarisability_Å3_per_formula_unit": 9.81, "static_permittivity_tensor": null, "electronic_permittivity_tensor": [[5.54, 0, 0.43], [0, 5.89, 0], [0.43, 0, 5.42]], "born_charges_e": [{"site": "Bi", "mean": 4.53, "tensor": [[4.46, 0, 0.48], [0, 5.51, 0], [0.58, 0, 3.61]]}, {"site": "Fe", "mean": 3.43, "tensor": [[3.36, 0, 0.35], [0, 3.12, 0], [0.17, 0, 3.81]]}, {"site": "O1", "mean": -2.55, "tensor": [[-2.81, 0, 0.16], [0, -2.86, 0], [0.12, 0, -1.98]]}, {"site": "O2", "mean": -2.7, "tensor": [[-2.05, 0, -0.56], [0, -2.76, 0], [-0.68, 0, -3.31]]}, {"site": "O3", "mean": -2.7, "tensor": [[-2.96, 0, -0.44], [0, -3.01, 0], [-0.19, 0, -2.13]]}], "infrared_active_frequencies_cm-1": [35, 140, 218, 232, 236, 286, 346, 372, 426, 562, 595, 626], "permittivity_that_each_adds": null, "other_optical_frequencies_cm-1": [], "highest_polar_longitudinal_frequency_cm-1": 699}, "measured": ["Measured on BiFeO3 (rhombohedral R3c): highest zone-centre phonon 525 cm⁻¹ (bulk sample, E mode, Raman spectroscopy).", "Measured on BiFeO3 (perovskite, R3c): refractive index 3.22 (at 600 nm, polycrystalline film with some voids, graded-index fit, spectroscopic ellipsometry).", "Measured on BiFeO3 (R3c): refractive index 2.91 (at 1550 nm, 298 K, polycrystalline film, spectroscopic ellipsometry).", "Measured on BiFeO3 (rhombohedral perovskite, R3c): refractive index 2.6 (at 445 nm, 298 K, approximate peak value, sol-gel film on Si, trace Bi2Fe4O9, spectroscopic ellipsometry).", "Measured on FeBiO3 (R3c): size of the birefringence 0.34 (at 550 nm, optically negative, 297 K, retardation measured on an oblique cut)."], "structure": {"cell": {"a": 3.835, "b": 3.688, "c": 4.805, "beta": 93.86}, "sites": [["Bi", "1a", 0, 0, 0], ["Fe", "1b", 0.4257, 0.5, 0.5738], ["O", "1a", 0.4217, 0, 0.7187], ["O", "1b", 0.3695, 0.5, 0.1885], ["O", "1b", 0.9283, 0.5, 0.7025]], "relaxed_in": "r²SCAN+U (U = 2.5 eV on Fe)", "starting_structure": "a calculated one from the Alexandria database"}, "ground_state": {"method": "r²SCAN+U", "program": "our DFT code", "energy_above_hull_meV_per_atom": 9, "magnetic_order": "antiferromagnetic"}, "repeats": [{"of": "the dielectric response", "report": ["Where the record gives no value, any figure that this repeat has for it isn't a value either.", "The electronic permittivity wasn't repeated. ", "VASP calculated the Born charges from Berry phases, and the vibrations at Γ from displacements, in r²SCAN+U, for the crystal as our DFT code relaxed it, in its magnetic order.", "Born charges in e, as means over directions: Bi +4.52 (principal values +3.34, +4.71 and +5.52), Fe +3.41 (principal values +3.10, +3.22 and +3.90), O1 −2.54 (principal values −2.85, −2.82 and −1.95), O2 −2.70 (principal values −3.52, −2.77 and −1.81), O3 −2.69 (principal values −3.03, −3.02 and −2.02).", "Optical vibrations at Γ, without the longitudinal shift, in cm⁻¹: 43*, 141*, 219*, 234*, 238*, 288*, 350*, 374*, 428*, 567*, 600*, 627*. Those marked * are infrared-active. The lowest one's kinetic energy is 46% O, 31% Bi and 23% Fe, and the highest one's 91% O. With our DFT code's electronic permittivity, the highest frequency with the field of a long polar wave is 698 cm⁻¹.", "With our DFT code's electronic part, whose mean is 5.62, VASP's charges and vibrations give a static permittivity of 277 along b, and from 10.6 to 27.4 in the plane of a and c, with a mean of 105. VASP's static permittivity is only rough, since a small error in the forces would change it by more than a fifth, but it's compared all the same. The polar vibrations' mean frequency, weighted by what each adds and taken over inverse squares, is 46 cm⁻¹.", "The repeat took the electronic permittivity from our DFT code, so it doesn't test that."]}], "notes_on_the_results": {"notes": ["The static permittivity is too unsure to count as a result. It rests on a polar vibration so soft, at 35 cm⁻¹, that a small error in the forces would change it by more than a fifth. As calculated, the static permittivity would be 423 along b, and from 10.7 to 28.1 in the plane of a and c, with a mean of 154. The polar vibrations' mean frequency, weighted by what each adds and taken over inverse squares, is only roughly 36 cm⁻¹.", "The lowest optical vibration's kinetic energy is 46% O, 31% Bi and 23% Fe, and the highest one's 91% O.", "In this method a strain lowers the structure's energy, so it is mechanically unstable, and these values are for it undistorted.", "For comparison, the crystal was relaxed again and calculated wholly in PBEsol, with a U of 3.5 eV on Fe. Its volume there is 1.1% smaller. Its gap on the k-mesh is then 1.95 eV. That gives a mean electronic permittivity of 7.12 and a static one of 51.6, with the lowest vibration at 68 cm⁻¹. That relaxation, and any run in PBEsol with phonons or Berry phases, count in this record's times, but not in its values.", "The remaining notes are on the crystal's structure and ground state.", "Another structure of this formula, a measured one (COD 2102909) in space group R3c, lies 5 meV per atom below the crystal."]}, "run_times": {"this_property": ["Our DFT code, r²SCAN+U finite-difference Γ-point phonons with their ground state (10 atoms, 108 k-points, spin-polarised): 96 s on 16 vCPUs (AMD EPYC).", "Our DFT code, r²SCAN+U single point with Berry-phase polarisation, 7 runs (10 atoms, 6×6×6 k-mesh, spin-polarised): 30 to 44 s each on 4 vCPUs (AMD EPYC), summing to 4.8 min.", "Our DFT code, r²SCAN+U single point with Berry-phase polarisation, 14 runs (10 atoms, 6×6×6 k-mesh, spin-polarised): 12 to 21 s each on 16 vCPUs (AMD EPYC), summing to 4.2 min.", "Our DFT code, HSE06 single point (10 atoms, 32 k-points, spin-polarised): 15 s on 16 vCPUs (AMD EPYC).", "Our DFT code, HSE06 DFPT permittivity and Born charges with their ground state (10 atoms, 32 k-points, further k-points of its own for the field's response, spin-polarised): 3.5 min on 16 vCPUs (AMD EPYC).", "Our DFT code, PBEsol+U single point, 2 runs (10 atoms, spin-polarised): 10 s (75 k-points) and 25 s (288 k-points) on 4 vCPUs (AMD EPYC).", "Our DFT code, PBEsol+U relaxation (10 atoms, 75 k-points, spin-polarised, 7 steps): 14 s on 4 vCPUs (AMD EPYC).", "Our DFT code, PBEsol+U single point with band energies (10 atoms, 288 k-points, bands at 114 k-points, spin-polarised): 15 s on 16 vCPUs (AMD EPYC).", "Our DFT code, PBEsol+U single point with band energies (10 atoms, 288 k-points, bands at 25 k-points, spin-polarised): 25 s on 4 vCPUs (AMD EPYC).", "Our DFT code, PBEsol+U DFPT Γ-point phonons, permittivity and Born charges with their ground state (10 atoms, 108 k-points, further k-points of its own for the field's response, spin-polarised): 45 s on 16 vCPUs (AMD EPYC).", "Our DFT code, PBEsol+U DFPT Γ-point phonons with their ground state (10 atoms, 448 k-points, spin-polarised): 1.8 min on 16 vCPUs (AMD EPYC).", "Together these used 3.7 vCPU-hours."]}}